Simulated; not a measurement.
{"series": "H₂O splitting across the bonds of amorphous MgSiO₃", "what_changes": "the bond", "about": "These values are gathered from the members' own records, and the series may have further members that aren't given here. A pair of members is compared in the methods that have both. The methods disagree on it if two put it in opposite orders, each by more than any stated margin, and it's otherwise too close to tell if one is within that margin. Signs are counted likewise. A percentage is null where the mean size is within the margin. Agreement between methods doesn't show that they're right.", "quantities": [{"quantity": "the lowest top over the free gas, in eV", "methods_and_checks": ["Plane-wave PAW DFT in VASP 6.6.1, at Γ, in periodic amorphous cells with no surface, which a learned potential quenched or annealed and DFT relaxed. The learned potential PET-MAD searched the bonds, and r²SCAN+rVV10 repeated a few. The other methods are single points at its structures. A molecule H–Y splits across a bond M–X, to give M–Y and X–H. It reacts, with no second one to help it, and energies have no zero-point term. A top is a path's highest saddle, and its barrier counts from the lowest minimum found before it, inside the film. A lowest value is among the few bonds that DFT repeated, and a typical one is a mean over about three near the potential's median. Energies over the free gas include the strain of making room in a cell of fixed volume, which a surface would spare, and which can outweigh the bonds' own energies in a dense film or for a large molecule. At a metal, Y usually ends among several cations, of which M is only one and needn't be the nearest, so a film's different bonds can give much the same products. In a silicate X may have no second Si, so that the reaction there cuts no bridge between two Si. These reactions missed our thin check against measurements: the lowest energies of reaction were about 1.1 eV (530%) too low, the measured ones lay between our lowest and typical ones, and one of three orders was wrong. In small molecules all four functionals put such tops about 0.2 eV (15%) under CCSD(T)'s, so their agreement doesn't bound the error. A typical value is also unsure by about 0.2 eV (11 to 27%), from the choice of bonds. In films with a metal, a harder search moved values by up to 0.4 eV (about half their size), and a large molecule's typical ones by far more."], "members": [{"member": "Mg–O", "note": "Of the 5 bonds studied, the molecule falls apart from a start with the bond already open at 1 and gives products that would hardly last at 1. The lowest start from which it falls apart lies about 0.6 eV over the free gas, in r²SCAN+rVV10. M and X stay bonded.", "r²SCAN+rVV10": -0.87, "r²SCAN": -0.63, "rev-vdW-DF2": -0.82, "PBE0-D3(BJ)": -0.75}, {"member": "Si–O", "note": "M and X stay bonded.", "r²SCAN+rVV10": -0.11, "r²SCAN": 0.13, "rev-vdW-DF2": 0.1, "PBE0-D3(BJ)": -0.01}], "agreement": {"margin": 0.1, "all methods": {"on_each_member's_sign": {"agree": 1, "disagree": 1}, "on_each_pair's_order": {"agree": 1, "disagree": 0}}, "r²SCAN against r²SCAN+rVV10": {"on_each_member's_sign": {"agree": 1, "disagree": 1}, "on_each_pair's_order": {"agree": 1, "disagree": 0}, "mean_difference": 0.24, "mean_absolute_difference_as_percent_of_the_mean_size": 49.0, "mean_absolute_difference_in_changes_between_members_as_percent_of_their_mean_size": 0.0}, "rev-vdW-DF2 against r²SCAN+rVV10": {"on_each_member's_sign": {"agree": 1, "disagree": 0, "too_close_to_tell": 1}, "on_each_pair's_order": {"agree": 1, "disagree": 0}, "mean_difference": 0.13, "mean_absolute_difference_as_percent_of_the_mean_size": 26.5, "mean_absolute_difference_in_changes_between_members_as_percent_of_their_mean_size": 21.1}, "PBE0-D3(BJ) against r²SCAN+rVV10": {"on_each_member's_sign": {"agree": 1, "disagree": 0, "too_close_to_tell": 1}, "on_each_pair's_order": {"agree": 1, "disagree": 0}, "mean_difference": 0.11, "mean_absolute_difference_as_percent_of_the_mean_size": 22.4, "mean_absolute_difference_in_changes_between_members_as_percent_of_their_mean_size": 2.6}}}, {"quantity": "the barrier at the bond with the lowest top, in eV", "methods_and_checks": ["Plane-wave PAW DFT in VASP 6.6.1, at Γ, in periodic amorphous cells with no surface, which a learned potential quenched or annealed and DFT relaxed. The learned potential PET-MAD searched the bonds, and r²SCAN+rVV10 repeated a few. The other methods are single points at its structures. A molecule H–Y splits across a bond M–X, to give M–Y and X–H. It reacts, with no second one to help it, and energies have no zero-point term. A top is a path's highest saddle, and its barrier counts from the lowest minimum found before it, inside the film. A lowest value is among the few bonds that DFT repeated, and a typical one is a mean over about three near the potential's median. Energies over the free gas include the strain of making room in a cell of fixed volume, which a surface would spare, and which can outweigh the bonds' own energies in a dense film or for a large molecule. At a metal, Y usually ends among several cations, of which M is only one and needn't be the nearest, so a film's different bonds can give much the same products. In a silicate X may have no second Si, so that the reaction there cuts no bridge between two Si. These reactions missed our thin check against measurements: the lowest energies of reaction were about 1.1 eV (530%) too low, the measured ones lay between our lowest and typical ones, and one of three orders was wrong. In small molecules all four functionals put such tops about 0.2 eV (15%) under CCSD(T)'s, so their agreement doesn't bound the error. A typical value is also unsure by about 0.2 eV (11 to 27%), from the choice of bonds. In films with a metal, a harder search moved values by up to 0.4 eV (about half their size), and a large molecule's typical ones by far more."], "members": [{"member": "Mg–O", "note": "Of the 5 bonds studied, the molecule falls apart from a start with the bond already open at 1 and gives products that would hardly last at 1. M and X stay bonded.", "r²SCAN+rVV10": 0.58, "r²SCAN": 0.6, "rev-vdW-DF2": 0.5, "PBE0-D3(BJ)": 0.61}, {"member": "Si–O", "note": "M and X stay bonded.", "r²SCAN+rVV10": 0.49, "r²SCAN": 0.48, "rev-vdW-DF2": 0.5, "PBE0-D3(BJ)": 0.49}], "agreement": {"margin": 0.1, "all methods": {"on_each_member's_sign": {"agree": 2, "disagree": 0}, "on_each_pair's_order": {"agree": 0, "disagree": 0, "too_close_to_tell": 1}}, "r²SCAN against r²SCAN+rVV10": {"on_each_member's_sign": {"agree": 2, "disagree": 0}, "on_each_pair's_order": {"agree": 0, "disagree": 0, "too_close_to_tell": 1}, "mean_difference": 0.005, "mean_absolute_difference_as_percent_of_the_mean_size": 2.8, "mean_absolute_difference_in_changes_between_members_as_percent_of_their_mean_size": null}, "rev-vdW-DF2 against r²SCAN+rVV10": {"on_each_member's_sign": {"agree": 2, "disagree": 0}, "on_each_pair's_order": {"agree": 0, "disagree": 0, "too_close_to_tell": 1}, "mean_difference": -0.035, "mean_absolute_difference_as_percent_of_the_mean_size": 8.4, "mean_absolute_difference_in_changes_between_members_as_percent_of_their_mean_size": null}, "PBE0-D3(BJ) against r²SCAN+rVV10": {"on_each_member's_sign": {"agree": 2, "disagree": 0}, "on_each_pair's_order": {"agree": 0, "disagree": 0, "too_close_to_tell": 1}, "mean_difference": 0.015, "mean_absolute_difference_as_percent_of_the_mean_size": 2.8, "mean_absolute_difference_in_changes_between_members_as_percent_of_their_mean_size": null}}}, {"quantity": "the lowest energy of reaction, in eV", "methods_and_checks": ["Plane-wave PAW DFT in VASP 6.6.1, at Γ, in periodic amorphous cells with no surface, which a learned potential quenched or annealed and DFT relaxed. The learned potential PET-MAD searched the bonds, and r²SCAN+rVV10 repeated a few. The other methods are single points at its structures. A molecule H–Y splits across a bond M–X, to give M–Y and X–H. It reacts, with no second one to help it, and energies have no zero-point term. A top is a path's highest saddle, and its barrier counts from the lowest minimum found before it, inside the film. A lowest value is among the few bonds that DFT repeated, and a typical one is a mean over about three near the potential's median. Energies over the free gas include the strain of making room in a cell of fixed volume, which a surface would spare, and which can outweigh the bonds' own energies in a dense film or for a large molecule. At a metal, Y usually ends among several cations, of which M is only one and needn't be the nearest, so a film's different bonds can give much the same products. In a silicate X may have no second Si, so that the reaction there cuts no bridge between two Si. These reactions missed our thin check against measurements: the lowest energies of reaction were about 1.1 eV (530%) too low, the measured ones lay between our lowest and typical ones, and one of three orders was wrong. In small molecules all four functionals put such tops about 0.2 eV (15%) under CCSD(T)'s, so their agreement doesn't bound the error. A typical value is also unsure by about 0.2 eV (11 to 27%), from the choice of bonds. In films with a metal, a harder search moved values by up to 0.4 eV (about half their size), and a large molecule's typical ones by far more."], "members": [{"member": "Mg–O", "note": "M and X stay bonded.", "r²SCAN+rVV10": -1.14, "r²SCAN": -0.93, "rev-vdW-DF2": -0.83, "PBE0-D3(BJ)": -1.13}, {"member": "Si–O", "r²SCAN+rVV10": -0.96, "r²SCAN": -0.75, "rev-vdW-DF2": -0.64, "PBE0-D3(BJ)": -0.93}], "agreement": {"margin": 0.1, "all methods": {"on_each_member's_sign": {"agree": 2, "disagree": 0}, "on_each_pair's_order": {"agree": 1, "disagree": 0}}, "r²SCAN against r²SCAN+rVV10": {"on_each_member's_sign": {"agree": 2, "disagree": 0}, "on_each_pair's_order": {"agree": 1, "disagree": 0}, "mean_difference": 0.21, "mean_absolute_difference_as_percent_of_the_mean_size": 20.0, "mean_absolute_difference_in_changes_between_members_as_percent_of_their_mean_size": 0.0}, "rev-vdW-DF2 against r²SCAN+rVV10": {"on_each_member's_sign": {"agree": 2, "disagree": 0}, "on_each_pair's_order": {"agree": 1, "disagree": 0}, "mean_difference": 0.315, "mean_absolute_difference_as_percent_of_the_mean_size": 30.0, "mean_absolute_difference_in_changes_between_members_as_percent_of_their_mean_size": 5.6}, "PBE0-D3(BJ) against r²SCAN+rVV10": {"on_each_member's_sign": {"agree": 2, "disagree": 0}, "on_each_pair's_order": {"agree": 1, "disagree": 0}, "mean_difference": 0.02, "mean_absolute_difference_as_percent_of_the_mean_size": 1.9, "mean_absolute_difference_in_changes_between_members_as_percent_of_their_mean_size": 11.1}}}, {"quantity": "a typical top over the free gas, in eV", "methods_and_checks": ["Plane-wave PAW DFT in VASP 6.6.1, at Γ, in periodic amorphous cells with no surface, which a learned potential quenched or annealed and DFT relaxed. The learned potential PET-MAD searched the bonds, and r²SCAN+rVV10 repeated a few. The other methods are single points at its structures. A molecule H–Y splits across a bond M–X, to give M–Y and X–H. It reacts, with no second one to help it, and energies have no zero-point term. A top is a path's highest saddle, and its barrier counts from the lowest minimum found before it, inside the film. A lowest value is among the few bonds that DFT repeated, and a typical one is a mean over about three near the potential's median. Energies over the free gas include the strain of making room in a cell of fixed volume, which a surface would spare, and which can outweigh the bonds' own energies in a dense film or for a large molecule. At a metal, Y usually ends among several cations, of which M is only one and needn't be the nearest, so a film's different bonds can give much the same products. In a silicate X may have no second Si, so that the reaction there cuts no bridge between two Si. These reactions missed our thin check against measurements: the lowest energies of reaction were about 1.1 eV (530%) too low, the measured ones lay between our lowest and typical ones, and one of three orders was wrong. In small molecules all four functionals put such tops about 0.2 eV (15%) under CCSD(T)'s, so their agreement doesn't bound the error. A typical value is also unsure by about 0.2 eV (11 to 27%), from the choice of bonds. In films with a metal, a harder search moved values by up to 0.4 eV (about half their size), and a large molecule's typical ones by far more."], "members": [{"member": "Mg–O", "note": "It's over 2 bonds. The potential found a path of this reaction's own at only 14 of 24 random bonds. Of the 3 typical bonds studied, the molecule falls apart from a start with the bond already open at 1. M and X stay bonded at 1 of them. A doubt at one of them: With the final settings the products lie 0.01 eV under the top, so they would hardly last, and this top doesn't count as the lowest.", "r²SCAN+rVV10": 0.64, "r²SCAN": 0.9, "rev-vdW-DF2": 0.75, "PBE0-D3(BJ)": 0.77}, {"member": "Si–O", "note": "It's over 3 bonds. M and X stay bonded at 3 of them.", "r²SCAN+rVV10": 1.26, "r²SCAN": 1.5, "rev-vdW-DF2": 1.38, "PBE0-D3(BJ)": 1.34}], "agreement": {"margin": 0.1, "all methods": {"on_each_member's_sign": {"agree": 2, "disagree": 0}, "on_each_pair's_order": {"agree": 1, "disagree": 0}}, "r²SCAN against r²SCAN+rVV10": {"on_each_member's_sign": {"agree": 2, "disagree": 0}, "on_each_pair's_order": {"agree": 1, "disagree": 0}, "mean_difference": 0.25, "mean_absolute_difference_as_percent_of_the_mean_size": 26.3, "mean_absolute_difference_in_changes_between_members_as_percent_of_their_mean_size": 3.2}, "rev-vdW-DF2 against r²SCAN+rVV10": {"on_each_member's_sign": {"agree": 2, "disagree": 0}, "on_each_pair's_order": {"agree": 1, "disagree": 0}, "mean_difference": 0.115, "mean_absolute_difference_as_percent_of_the_mean_size": 12.1, "mean_absolute_difference_in_changes_between_members_as_percent_of_their_mean_size": 1.6}, "PBE0-D3(BJ) against r²SCAN+rVV10": {"on_each_member's_sign": {"agree": 2, "disagree": 0}, "on_each_pair's_order": {"agree": 1, "disagree": 0}, "mean_difference": 0.105, "mean_absolute_difference_as_percent_of_the_mean_size": 11.1, "mean_absolute_difference_in_changes_between_members_as_percent_of_their_mean_size": 8.1}}}, {"quantity": "a typical energy of reaction, in eV", "methods_and_checks": ["Plane-wave PAW DFT in VASP 6.6.1, at Γ, in periodic amorphous cells with no surface, which a learned potential quenched or annealed and DFT relaxed. The learned potential PET-MAD searched the bonds, and r²SCAN+rVV10 repeated a few. The other methods are single points at its structures. A molecule H–Y splits across a bond M–X, to give M–Y and X–H. It reacts, with no second one to help it, and energies have no zero-point term. A top is a path's highest saddle, and its barrier counts from the lowest minimum found before it, inside the film. A lowest value is among the few bonds that DFT repeated, and a typical one is a mean over about three near the potential's median. Energies over the free gas include the strain of making room in a cell of fixed volume, which a surface would spare, and which can outweigh the bonds' own energies in a dense film or for a large molecule. At a metal, Y usually ends among several cations, of which M is only one and needn't be the nearest, so a film's different bonds can give much the same products. In a silicate X may have no second Si, so that the reaction there cuts no bridge between two Si. These reactions missed our thin check against measurements: the lowest energies of reaction were about 1.1 eV (530%) too low, the measured ones lay between our lowest and typical ones, and one of three orders was wrong. In small molecules all four functionals put such tops about 0.2 eV (15%) under CCSD(T)'s, so their agreement doesn't bound the error. A typical value is also unsure by about 0.2 eV (11 to 27%), from the choice of bonds. In films with a metal, a harder search moved values by up to 0.4 eV (about half their size), and a large molecule's typical ones by far more."], "members": [{"member": "Mg–O", "note": "It's over 3 bonds. The potential found a path of this reaction's own at only 14 of 24 random bonds. M and X stay bonded at 1 of them. A doubt at one of them: With the final settings the products lie 0.01 eV under the top, so they would hardly last, and this top doesn't count as the lowest.", "r²SCAN+rVV10": 0.45, "r²SCAN": 0.7, "rev-vdW-DF2": 0.64, "PBE0-D3(BJ)": 0.54}, {"member": "Si–O", "note": "It's over 3 bonds. M and X stay bonded at 3 of them.", "r²SCAN+rVV10": 0.64, "r²SCAN": 0.88, "rev-vdW-DF2": 0.74, "PBE0-D3(BJ)": 0.7}], "agreement": {"margin": 0.1, "all methods": {"on_each_member's_sign": {"agree": 2, "disagree": 0}, "on_each_pair's_order": {"agree": 0, "disagree": 0, "too_close_to_tell": 1}}, "r²SCAN against r²SCAN+rVV10": {"on_each_member's_sign": {"agree": 2, "disagree": 0}, "on_each_pair's_order": {"agree": 1, "disagree": 0}, "mean_difference": 0.245, "mean_absolute_difference_as_percent_of_the_mean_size": 45.0, "mean_absolute_difference_in_changes_between_members_as_percent_of_their_mean_size": 5.3}, "rev-vdW-DF2 against r²SCAN+rVV10": {"on_each_member's_sign": {"agree": 2, "disagree": 0}, "on_each_pair's_order": {"agree": 0, "disagree": 0, "too_close_to_tell": 1}, "mean_difference": 0.145, "mean_absolute_difference_as_percent_of_the_mean_size": 26.6, "mean_absolute_difference_in_changes_between_members_as_percent_of_their_mean_size": 47.4}, "PBE0-D3(BJ) against r²SCAN+rVV10": {"on_each_member's_sign": {"agree": 2, "disagree": 0}, "on_each_pair's_order": {"agree": 1, "disagree": 0}, "mean_difference": 0.075, "mean_absolute_difference_as_percent_of_the_mean_size": 13.8, "mean_absolute_difference_in_changes_between_members_as_percent_of_their_mean_size": 15.8}}}]}